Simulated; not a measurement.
{"formula": "Ni5P2", "space_group": "P6_3cm", "property": "surface energy and work function", "of": {"face": "(1 0 -1 1)", "terminations": ["Ni (out of NiP), with P at 0.39 Å beneath it as cut", "Ni, with P (out of NiP) at 0.08 Å, Ni at 0.18 Å and Ni at 0.42 Å beneath it as cut"]}, "method": {"name": "r²SCAN on a slab", "program": "dft", "known_error": "In our r²SCAN tests, work functions were 0.2 eV too low on average and up to 0.7 (37 faces of 16 crystals), and five elements' mean surface energies within 21% of measurement; compounds' are untested."}, "notes": ["The slab has no spin, so any moment that Ni would take up at the face is left out.", "The surface stress is rough: in our test on one face of a metal, it went from 0.8 to 1.9 N/m with the mesh and the thickness.", "The cut isn't flat, but goes round some atoms.", "The cut breaks 36.7 Ni–Ni (2.40 to 2.77 Å) and 29.8 Ni–P (2.16 to 2.72 Å) bonds per nm², for the two new faces together.", "The slab's two sides differ, so its energy and stress are their means, and any pair of numbers is in the order of the terminations.", "The slab is bare and stoichiometric. A learned potential (PET-OMat) chose its cut and starting positions, from which r²SCAN relaxed it, with its middle held. A reconstruction may have been missed, and no other thickness was tried."], "caution": "Some of these results are doubtful; see the notes after them.", "structure": {"cell": {"a": 6.515, "c": 12.131}, "sites": [["Ni", "2a", 0, 0, 0], ["Ni", "4b", "1/3", "2/3", 0.1385], ["Ni", "6c", 0.2332, 0, 0.1727], ["Ni", "6c", 0.3085, 0, 0.3804], ["Ni", "6c", 0.3826, 0, 0.7702], ["Ni", "6c", 0.383, 0, 0.9892], ["P", "2a", 0, 0, 0.3093], ["P", "4b", "1/3", "2/3", 0.3398], ["P", "6c", 0.3252, 0, 0.5734]], "relaxed_in": "r²SCAN", "starting_structure": "a calculated one from the Materials Project", "slab": {"atoms": 84, "thickness_A": 10.2, "surface_cell": {"a": 6.51, "b": 13.77, "gamma": 76.3}}}, "values": {"mean_surface_energy_J_per_m2": 1.68, "work_function_eV": [4.85, 4.86], "mean_tensile_surface_stress_averaged_over_directions_N_per_m": 1.9, "outer_atoms_move_out_from_slab_middle_A": [{"Ni": -0.11}, {"Ni": -0.29}]}, "ground_state": {"method": "r²SCAN", "program": "dft", "energy_above_hull_meV_per_atom": 17, "magnetic_order": "none"}, "notes_on_the_results": {"notes": ["Relaxed in a learned potential, the crystal itself gains a little by distorting, which may have lowered this surface energy by up to 0.08 J/m².", "Another cut of this face gives 1.73 J/m², as the mean of its two sides."]}, "run_times": {"this_property": ["The learned potential PET-OMat, first guess at the structure, which DFT may not use (42 atoms): 13 s on 4 vCPUs (AMD EPYC).", "The learned potential PET-OMat, screening and relaxations of candidate slabs, 5 runs: from 2.7 min (at most 112 atoms, 1 face) to 7.5 min (at most 112 atoms, 3 faces) on 16 vCPUs, summing to 21 min.", "r²SCAN relaxation in a fixed cell, 5 runs (cell with vacuum): from 19 s (42 atoms, 36 k-points, 5 steps) to 9.0 min (84 atoms, 18 k-points, 6 steps) on 16 vCPUs, summing to 16 min.", "r²SCAN single point, 8 runs: from 20 s (42 atoms, 81 k-points, cell with vacuum) to 8.8 min (84 atoms, 36 k-points, cell with vacuum) on 16 vCPUs, summing to 35 min.", "Together these used 19 vCPU-hours.", "These runs were for 5 cuts of its faces together."]}}